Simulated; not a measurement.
{"formula": "NiCr(PO4)2", "space_group": "P1", "property": "effective masses", "method": {"name": "r²SCAN+U without spin–orbit coupling or phonons, as the bare bands' conductivity masses, averaged over each edge's carriers at 300 K", "program": "The DFT code and BoltzTraP2 26.3.1"}, "notes": ["A carrier's mass is the harmonic mean over directions.", "The distance to the next band is the least at one k-point, among the states within 0.1 eV of the edge.", "A density-of-states mass is that of one band with both spins which would hold as many carriers.", "The moments are held in their order, which a real crystal may have lost at 300 K. Another order, even of nearly the same energy, can halve or double a heavy mass.", "These masses can depend strongly on the U, and with the same U two codes differed by a quarter in one of our tests. Real carriers in such a crystal may hop as small polarons, which are left out.", "Coordinates of k are in the reciprocal axes of the conventional cell.", "The remaining notes are on the crystal's structure and ground state.", "In our tests on oxides, the gap in r²SCAN with a U missed measured ones by 0.5 eV on average, and was about as often too wide as too narrow.", "r²SCAN+U can choose the wrong magnetic order, or give one to a crystal that really has none."], "caution": "Some of these results are doubtful; see the notes after them.", "values": {"electron_mass_mₑ": 16, "electron_masses_by_direction_mₑ": {"at 9° from a": 9.4, "at 14° from [01−1]": 20, "at 14° from [1−1−1]": 28}, "electron_density_of_states_mass_mₑ": 7.9, "effective_density_of_conduction_states_at_300_K_per_cm3": 5.6e+20, "conduction_bottom_at": "near k = (0.14, 0.47, 0.4)", "distance_to_the_next_conduction_band_of_its_spin_eV": 0.12, "distance_to_the_conduction_bottom_of_the_other_spin_eV": 2.64, "hole_mass_mₑ": 8.7, "hole_masses_by_direction_mₑ": {"at 18° from c": 4.8, "at 11° from [1−10]": 14, "at 18° from [11−1]": 15}, "hole_density_of_states_mass_mₑ": 5.5, "effective_density_of_valence_states_at_300_K_per_cm3": 3.2e+20, "valence_top_at": "zone-boundary point k = (0, 0, 0.5)", "distance_to_the_next_valence_band_of_its_spin_eV": 0.0, "distance_to_the_valence_top_of_the_other_spin_eV": 0.16}, "structure": {"cell": {"a": 8.225, "b": 8.237, "c": 8.291, "alpha": 61.83, "beta": 61.97, "gamma": 62.22}, "sites": [["Ni", "1a", 0, 0, 0], ["Ni", "1a", 0.2157, 0.2244, 0.2118], ["Ni", "1a", 0.7209, 0.7197, 0.7082], ["Cr", "1a", 0.3624, 0.358, 0.3541], ["Cr", "1a", 0.5088, 0.4941, 0.5003], ["Cr", "1a", 0.8606, 0.8569, 0.8542], ["P", "1a", 0.1126, 0.8074, 0.4077], ["P", "1a", 0.313, 0.6145, 0.8952], ["P", "1a", 0.4151, 0.1074, 0.8101], ["P", "1a", 0.6159, 0.9079, 0.3039], ["P", "1a", 0.8164, 0.4101, 0.1074], ["P", "1a", 0.9071, 0.3115, 0.6062], ["O", "1a", 0.0245, 0.8332, 0.2656], ["O", "1a", 0.1023, 0.749, 0.9213], ["O", "1a", 0.108, 0.3125, 0.4476], ["O", "1a", 0.1892, 0.9664, 0.343], ["O", "1a", 0.2677, 0.0107, 0.866], ["O", "1a", 0.2763, 0.604, 0.4151], ["O", "1a", 0.3268, 0.4609, 0.0927], ["O", "1a", 0.3618, 0.1891, 0.9604], ["O", "1a", 0.3699, 0.5275, 0.7414], ["O", "1a", 0.414, 0.2661, 0.6054], ["O", "1a", 0.4502, 0.7305, 0.8168], ["O", "1a", 0.456, 0.1052, 0.3091], ["O", "1a", 0.5408, 0.7417, 0.3748], ["O", "1a", 0.6074, 0.4209, 0.2707], ["O", "1a", 0.6243, 0.9672, 0.7782], ["O", "1a", 0.7227, 0.8665, 0.4371], ["O", "1a", 0.7481, 0.3434, 0.5321], ["O", "1a", 0.7526, 0.928, 0.0948], ["O", "1a", 0.7825, 0.6187, 0.9575], ["O", "1a", 0.8423, 0.4613, 0.6934], ["O", "1a", 0.8589, 0.2506, 0.0417], ["O", "1a", 0.9313, 0.101, 0.7495], ["O", "1a", 0.9612, 0.3893, 0.1831], ["O", "1a", 0.9707, 0.782, 0.6159]], "relaxed_in": "r²SCAN+U (U = 2.4 eV on Ni and 1 eV on Cr)", "starting_structure": "a calculated one from the Materials Project"}, "ground_state": {"method": "r²SCAN+U", "program": "dft", "energy_above_hull_meV_per_atom": 120, "magnetic_order": "ferrimagnetic"}, "notes_on_the_results": {"notes": ["HSE06 puts the conduction bottom at zone-boundary point k = (0, 0.5, 0.5), so the electrons' masses may differ from these.", "HSE06 puts the valence top at zone-boundary point k = (0.5, 0.5, 0.5), so the holes' masses may differ from these.", "The gap of these bands, 0.23 eV, is well under HSE06's, 0.94, but HSE06 can overstate the gaps of such compounds, so either may be the nearer.", "The real crystal may be a metal, without these band edges.", "The remaining notes are on the crystal's structure and ground state.", "The crystal's relaxation began in space group R3 with 36 atoms in the primitive cell, and didn't keep that symmetry."], "on_the_method": {"known_error": "We have no test on magnets or on bands as narrow as its electrons' and holes', whose masses depend strongly on the functional and the U, and whose real carriers often hop as small polarons."}}, "run_times": {"this_property": ["r²SCAN+U single point with band energies, 8 runs (36 atoms, 120 k-points, spin-polarised): from 2.3 min (bands at 1 k-point) to 10 min (bands at 285 k-points) on 16 vCPUs, summing to 44 min.", "BoltzTraP2, band interpolation and Boltzmann transport (36 atoms, 12 bands, 379 irreducible k-points): 5 s on 4 vCPUs (AMD EPYC).", "Together these used 12 vCPU-hours."]}}